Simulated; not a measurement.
{"formula": "ZnGeO3", "space_group": "R-3", "property": "band gap under pressure", "method": {"name": "r²SCAN, from cells of slightly less and more volume with the shape and atoms relaxed, at 0 K", "program": "dft", "known_error": "In our tests of r²SCAN on nine mostly stiff crystals without moments, the gap's dE/d ln V was on average 1.0 eV from the measured one and its dE/dP 7 meV per GPa, though a soft crystal's error per GPa can be many times that."}, "notes": ["The remaining notes are on the crystal's structure and ground state.", "The gap in r²SCAN is typically 20 to 30% too narrow, by our tests."], "caution": "The crystal's structure or ground state is in some doubt; see the notes after the results.", "values": {"gap_slope_with_pressure_meV_per_GPa": 41.9, "gap_slope_with_log_volume_eV": -8.0, "least_direct_gap_slope_with_log_volume_eV": -8.1, "hydrostatic_bulk_modulus_GPa": 191}, "structure": {"cell": {"a": 4.966, "c": 13.853}, "sites": [["Zn", "6c", 0, 0, 0.1326], ["Ge", "6c", 0, 0, 0.3437], ["O", "18f", 0.015, 0.3766, 0.9237]], "relaxed_in": "r²SCAN", "starting_structure": "a calculated one from the Materials Project"}, "ground_state": {"method": "r²SCAN", "program": "dft", "energy_above_hull_meV_per_atom": 16, "band_gap_eV": 3.19, "magnetic_order": "none"}, "notes_on_the_results": {"notes": ["With 2% less and more volume (steps of 0.02 in ln V), and the shape and atoms relaxed, the pressure changes by +4.03 and −3.61 GPa, which is a bulk modulus of 191 GPa. Each 1% of volume changes a by 0.26% and c by 0.49%.", "The r²SCAN gap changes by +162 meV when squeezed and by −158 meV when stretched, so dE/d ln V is −8.00 eV and dE/dP is 41.9 meV per GPa.", "The least direct gap changes by +163 meV when squeezed and by −161 meV when stretched, so its dE/d ln V is −8.10 eV and its dE/dP is 42.4 meV per GPa.", "The remaining notes are on the crystal's structure and ground state.", "Learned potentials relaxed some other structures of this formula and put them higher, and DFT didn't calculate them, so one may still be lower."]}, "run_times": {"this_property": ["r²SCAN relaxation in a fixed cell, 5 runs (10 atoms, 432 k-points): from 5 s (2 steps) to 27 s (5 steps) on 16 vCPUs, summing to 78 s.", "r²SCAN single point with band energies, 3 runs (10 atoms, bands at 42 k-points): from 3 s (100 k-points) to 3 s (98 k-points) on 4 vCPUs (AMD EPYC), summing to 9 s.", "Together these used 21 vCPU-minutes."]}}